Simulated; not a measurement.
{"material": "ScNi on AlGaSb₂(001)", "family": "metallic compounds on III–V and II–VI semiconductors", "design": {"semiconductor": "AlGaSb2", "face": "(001)", "contact": "ScNi"}, "name": "ScNi on AlGaSb₂(001)", "semiconductor": "AlGaSb2", "semiconductor_face": "(001)", "contact": "ScNi", "contact_structure": "relaxed from COD 1523178", "contact_space_group": "Pm-3m", "spin": "none, so any magnetic order is left out", "terminating_element": null, "segregated_element": null, "method": "Periodic cells of alternating semiconductor and contact, each with two interfaces and its own orientation of the contact, which takes the strain. The learned potential PET-MAD chose each cell's endings and arrangement. Our DFT code then relaxed all but the semiconductor's middle in r²SCAN (PAW, 480 eV). A barrier joins r²SCAN's Fermi level to the bulk's HSE06 band edges through the electrostatic potential in that middle, with spin–orbit coupling in the valence edge. It and the interface energy are means of the cell's two interfaces. The interface energy is against the bulk semiconductor and the strained contact, whose strain energy is the learned potential's, at the chemical potentials given, which are in the middle of any range that is left free, and against the pure element for any added atoms. That with no reservoir has each cell at the potentials that favour it least, of those that the two crystals allow with the difference between the two mixed elements held as given. A relaxation has settled once its forces are under 0.12 eV/Å and the next step promises under 0.03 eV, or once they are under 0.35 eV/Å and two steps have gained under 0.03 eV.", "check_against_measurements": {"summary": "This method failed its comparison with measurements on such contacts. Against 47 published barriers of cleanly laid contacts on III–V crystals, nearly all pure metals and two on an antimony-covered face, it was 0.30 eV off (root mean square), and 0.19 eV too low on average. The difference between two contacts on one crystal was 0.22 eV off, which is worse than the 0.17 eV of predicting none, though the difference between two semiconductors under one metal did beat that. These compounds, the ordered alloys and interface energies are unchecked. So these values are this method's, and aren't known to be a real contact's.", "properties": {}}, "notes": ["every interface is clean and at 0 K; the search lets the outer 3 to 4 Å of each crystal mix, which for a reactive metal can take up most or all of the contact, as that may be only 11 Å thick", "the search is short and can miss the lowest arrangement, and the barriers have no image lowering or band bending", "the k-mesh is shifted to leave out the zone's centre, so states at a band's very edge aren't sampled; a negative barrier means that the Fermi level lies in the band, and its size is rough", "VASP supplied the band edges' small steps from the k-mesh to the true extrema, and the spin–orbit shift", "the two mixed elements' chemical potentials differ as the energies of formation of AlSb and GaSb do, or as nearly as the contact allows", "AlGaSb₂ is an ordered crystal, which stands for the alloy with equal parts", "a parent compound's calculated gap is 0.2 to 0.4 eV too narrow, so this crystal's is probably narrower than the real alloy's"], "caution": "Some of these results are doubtful; see the notes after them.", "electron_barrier_eV": 0.26, "hole_barrier_eV": 0.59, "hse06_band_gap_eV": 0.85, "interface_energy_J_per_m2": -0.08, "interface_energy_with_no_reservoir_J_per_m2": 0.27, "values_are": "means over the cells", "cells_without_a_result": 0, "barrier_standard_error_eV": 0.25, "barrier_standard_error_is": "from these cells' scatter", "chemical_potentials_against_the_elements_eV": {"Al": -0.3, "Ga": -0.23, "Sb": -0.23, "Sc": -0.49, "Ni": -0.49}, "cells": [{"contact_face": "(100)", "contact_strains_percent": [-2.1, -2.1], "area_angstrom2": 38.0, "formula": "Al8Ga8Ni15Sb17Sc16", "electron_barrier_eV": 0.51, "hole_barrier_eV": 0.34, "interface_energy_J_per_m2": -0.14, "rough_electron_barriers_at_the_semiconductors_upper_and_lower_faces_from_the_field_in_its_middle_eV": [0.74, 0.27], "k_mesh": [4, 4, 1], "largest_force_eV_per_angstrom": 0.081, "relaxation_settled": true, "thickest_mixed_layer_angstrom": 2.1, "contact_atoms": 31, "contact_atoms_over_3.6_angstrom_from_the_semiconductors": 14, "structure_from_the_learned_potential": {"lattice_angstrom": [[4.358, 4.358, 0.0], [-4.358, 4.358, 0.0], [-2.008, 0.146, 37.254]], "species": ["Ni", "Ni", "Ni", "Ni", "Sc", "Sc", "Sc", "Sc", "Sb", "Sb", "Ni", "Ni", "Ni", "Al", "Sc", "Sc", "Al", "Sb", "Sb", "Ga", "Ga", "Sb", "Sb", "Al", "Al", "Sb", "Sb", "Ga", "Ga", "Sb", "Sb", "Al", "Al", "Sb", "Sb", "Ga", "Ga", "Sb", "Sb", "Al", "Al", "Sb", "Sb", "Ga", "Sc", "Sc", "Sb", "Ga", "Ni", "Ni", "Ni", "Ni", "Sc", "Sc", "Sc", "Sc", "Ni", "Ni", "Ni", "Ni", "Sc", "Sc", "Sc", "Sc"], "cartesian_positions_angstrom": [[1.955, 4.172, -17.144], [-2.201, 4.32, -17.111], [-0.035, 6.321, -17.004], [0.07, 2.056, -16.982], [2.236, 5.955, -15.451], [2.246, 2.395, -15.382], [-0.382, 4.189, -15.367], [-3.885, 4.17, -15.252], [-0.126, 1.952, -13.342], [0.252, 6.266, -13.317], [-2.101, 3.42, -13.183], [2.99, 3.973, -12.873], [-2.131, 5.799, -12.873], [-3.62, 4.33, -11.505], [-0.489, 4.33, -11.281], [2.303, 5.898, -11.175], [2.312, 2.72, -10.873], [0.131, 6.555, -9.281], [0.089, 2.172, -9.273], [0.003, -0.006, -7.672], [-0.012, 4.363, -7.697], [2.179, 4.358, -6.152], [-2.179, 4.358, -6.152], [2.179, 2.179, -4.608], [2.179, 6.537, -4.608], [0.0, 6.537, -3.064], [0.0, 2.179, -3.064], [0.0, 0.0, -1.532], [0.0, 4.358, -1.532], [2.179, 4.358, 0.0], [-2.179, 4.358, 0.0], [2.179, 2.179, 1.544], [2.179, 6.537, 1.544], [0.0, 6.537, 3.088], [0.0, 2.179, 3.088], [0.0, 0.0, 4.62], [0.0, 4.358, 4.62], [2.179, 4.358, 6.152], [-2.179, 4.358, 6.152], [2.187, 2.164, 7.704], [2.184, 6.551, 7.704], [0.008, 6.315, 9.244], [0.009, 2.394, 9.238], [4.082, 4.356, 10.408], [0.04, 2.258, 12.157], [0.041, 6.464, 12.164], [-2.174, 4.362, 12.322], [2.42, 4.363, 12.573], [0.262, 4.358, 13.803], [-2.164, 6.597, 13.809], [2.208, 6.485, 13.81], [-4.232, 4.375, 13.985], [-2.035, 4.364, 15.418], [2.268, 4.362, 15.469], [0.092, 2.182, 15.464], [0.092, 6.552, 15.461], [0.108, 4.392, 17.071], [-2.06, 6.548, 17.032], [-2.102, 2.174, 17.02], [-4.268, 4.356, 17.014], [0.11, 2.192, 18.604], [-2.1, 4.355, 18.59], [2.261, 4.369, 18.757], [0.101, 6.563, 18.667]]}, "structure_relaxed_in_r2scan": {"lattice_angstrom": [[4.358, 4.358, 0.0], [-4.358, 4.358, 0.0], [-1.998, 0.145, 37.277]], "species": ["Ni", "Ni", "Ni", "Ni", "Sc", "Sc", "Sc", "Sc", "Sb", "Sb", "Ni", "Ni", "Ni", "Al", "Sc", "Sc", "Al", "Sb", "Sb", "Ga", "Ga", "Sb", "Sb", "Al", "Al", "Sb", "Sb", "Ga", "Ga", "Sb", "Sb", "Al", "Al", "Sb", "Sb", "Ga", "Ga", "Sb", "Sb", "Al", "Al", "Sb", "Sb", "Ga", "Sc", "Sc", "Sb", "Ga", "Ni", "Ni", "Ni", "Ni", "Sc", "Sc", "Sc", "Sc", "Ni", "Ni", "Ni", "Ni", "Sc", "Sc", "Sc", "Sc"], "cartesian_positions_angstrom": [[1.919, 4.156, -17.135], [-2.215, 4.369, -17.117], [-0.053, 6.321, -17.014], [0.119, 2.056, -16.951], [2.214, 5.923, -15.411], [2.243, 2.422, -15.295], [-0.428, 4.184, -15.31], [-3.859, 4.164, -15.181], [-0.145, 1.944, -13.309], [0.253, 6.25, -13.27], [-2.102, 3.412, -13.22], [2.98, 3.941, -12.902], [-2.146, 5.768, -12.883], [-3.621, 4.293, -11.561], [-0.488, 4.312, -11.273], [2.308, 5.849, -11.176], [2.308, 2.698, -10.887], [0.132, 6.571, -9.298], [0.082, 2.189, -9.27], [0.007, -0.002, -7.661], [-0.01, 4.371, -7.689], [2.179, 4.358, -6.152], [-2.179, 4.358, -6.152], [2.179, 2.179, -4.608], [2.179, 6.537, -4.608], [0.0, 6.537, -3.064], [0.0, 2.179, -3.064], [0.0, 0.0, -1.532], [0.0, 4.358, -1.532], [2.179, 4.358, 0.0], [-2.179, 4.358, 0.0], [2.179, 2.179, 1.544], [2.179, 6.537, 1.544], [0.0, 6.537, 3.088], [0.0, 2.179, 3.088], [0.0, 0.0, 4.62], [0.0, 4.358, 4.62], [2.179, 4.358, 6.152], [-2.179, 4.358, 6.152], [2.18, 2.169, 7.695], [2.179, 6.549, 7.694], [0.002, 6.346, 9.234], [0.001, 2.373, 9.231], [3.999, 4.361, 10.401], [0.057, 2.29, 12.129], [0.06, 6.443, 12.133], [-2.178, 4.365, 12.275], [2.395, 4.367, 12.518], [0.218, 4.361, 13.829], [-2.151, 6.57, 13.797], [2.245, 6.517, 13.807], [-4.196, 4.412, 13.962], [-2.042, 4.372, 15.427], [2.285, 4.373, 15.411], [0.104, 2.192, 15.45], [0.097, 6.568, 15.43], [0.126, 4.42, 17.066], [-2.04, 6.568, 17.044], [-2.114, 2.163, 17.014], [-4.275, 4.346, 17.049], [0.122, 2.214, 18.628], [-2.101, 4.348, 18.628], [2.277, 4.384, 18.808], [0.11, 6.557, 18.729]]}}, {"contact_face": "(110)", "contact_strains_percent": [3.9, -2.1], "area_angstrom2": 57.0, "formula": "Al12Ga11Ni17Sb27Sc23", "electron_barrier_eV": 0.01, "hole_barrier_eV": 0.84, "interface_energy_J_per_m2": -0.02, "rough_electron_barriers_at_the_semiconductors_upper_and_lower_faces_from_the_field_in_its_middle_eV": [-0.13, 0.14], "depth_of_the_deepest_atom_whose_bonding_differs_from_the_bulks_angstrom": 4.7, "k_mesh": [4, 4, 1], "largest_force_eV_per_angstrom": 0.105, "relaxation_settled": true, "thickest_mixed_layer_angstrom": 3.2, "contact_atoms": 40, "contact_atoms_over_3.6_angstrom_from_the_semiconductors": 18, "structure_from_the_learned_potential": {"lattice_angstrom": [[4.358, 4.358, 0.0], [-8.716, 4.358, 0.0], [2.712, -2.725, 36.718]], "species": ["Ni", "Sc", "Ni", "Sc", "Sc", "Sc", "Ni", "Ni", "Sb", "Sc", "Sb", "Sb", "Sc", "Sc", "Al", "Al", "Al", "Sb", "Sb", "Sb", "Ga", "Ga", "Ga", "Sb", "Sb", "Sb", "Al", "Al", "Al", "Sb", "Sb", "Sb", "Ga", "Ga", "Ga", "Sb", "Sb", "Sb", "Al", "Al", "Al", "Sb", "Sb", "Sb", "Ga", "Ga", "Ga", "Sb", "Sb", "Sb", "Al", "Al", "Al", "Sb", "Sb", "Sb", "Sc", "Ga", "Ga", "Sc", "Sb", "Sc", "Sc", "Sb", "Sb", "Ni", "Ni", "Sc", "Sc", "Sc", "Sc", "Ni", "Ni", "Ni", "Sc", "Sc", "Sc", "Sc", "Ni", "Ni", "Ni", "Ni", "Sc", "Sc", "Sc", "Sc", "Ni", "Ni", "Ni", "Ni"], "cartesian_positions_angstrom": [[-4.436, 6.65, -15.464], [1.647, 2.795, -15.245], [-6.526, 4.546, -15.522], [-3.919, 4.046, -15.037], [-1.781, 6.252, -15.053], [-0.421, 0.56, -15.131], [1.014, 5.671, -14.989], [-1.088, 3.365, -14.9], [2.092, 4.528, -12.858], [-4.582, 6.572, -12.839], [-6.641, 4.371, -12.91], [-2.171, 4.51, -12.572], [-4.205, 2.258, -12.373], [-0.113, 2.383, -12.364], [-2.277, 6.741, -10.873], [2.24, 3.058, -10.405], [-2.199, 1.185, -10.242], [-0.111, 6.553, -9.268], [0.026, 2.182, -9.239], [-4.312, 6.492, -9.228], [-4.35, 4.329, -7.671], [0.027, -0.018, -7.698], [-0.036, 4.36, -7.697], [-6.537, 4.358, -6.152], [2.179, 4.358, -6.152], [-2.179, 4.358, -6.152], [-2.179, 6.537, -4.608], [-6.537, 6.537, -4.608], [-2.179, 2.179, -4.608], [-4.358, 2.179, -3.064], [-4.358, 6.537, -3.064], [0.0, 2.179, -3.064], [-4.358, 4.358, -1.532], [0.0, 0.0, -1.532], [0.0, 4.358, -1.532], [-6.537, 4.358, 0.0], [2.179, 4.358, 0.0], [-2.179, 4.358, 0.0], [-2.179, 6.537, 1.544], [-6.537, 6.537, 1.544], [-2.179, 2.179, 1.544], [-4.358, 2.179, 3.088], [-4.358, 6.537, 3.088], [0.0, 2.179, 3.088], [-4.358, 4.358, 4.62], [0.0, 0.0, 4.62], [0.0, 4.358, 4.62], [-6.537, 4.358, 6.152], [2.179, 4.358, 6.152], [-2.179, 4.358, 6.152], [-2.261, 6.607, 7.623], [-6.599, 6.505, 7.763], [-2.206, 2.133, 7.681], [-4.349, 6.224, 9.218], [-0.107, 2.0, 9.419], [-4.433, 2.416, 9.252], [-2.066, 4.4, 9.61], [1.006, 4.421, 9.984], [3.318, 3.996, 10.692], [-3.868, 6.556, 12.17], [-6.498, 4.804, 12.48], [-0.008, 2.346, 12.589], [-4.668, 2.715, 12.208], [-2.067, 4.453, 12.464], [1.699, 5.199, 12.802], [2.675, 2.991, 12.963], [-3.136, 5.541, 14.809], [-0.469, 5.012, 14.897], [-3.927, 8.372, 14.889], [-2.632, 2.822, 14.948], [-5.926, 6.044, 15.113], [-5.541, 3.392, 14.782], [0.074, 2.315, 15.253], [2.165, 4.319, 15.188], [-2.243, 6.686, 17.016], [-1.053, 1.156, 17.271], [-4.352, 4.45, 17.098], [1.127, 3.351, 17.334], [-1.61, 3.963, 16.992], [-4.897, 7.236, 17.276], [0.577, 6.059, 16.995], [-7.095, 4.959, 17.231], [-3.792, 8.292, 19.554], [-2.72, 2.853, 19.17], [-6.023, 6.131, 19.523], [-0.579, 5.062, 19.188], [-3.294, 5.595, 19.351], [2.18, 4.498, 19.564], [-5.46, 3.371, 19.308], [-0.03, 2.293, 19.558]]}, "structure_relaxed_in_r2scan": {"lattice_angstrom": [[4.358, 4.358, 0.0], [-8.716, 4.358, 0.0], [2.675, -2.687, 36.814]], "species": ["Ni", "Sc", "Ni", "Sc", "Sc", "Sc", "Ni", "Ni", "Sb", "Sc", "Sb", "Sb", "Sc", "Sc", "Al", "Al", "Al", "Sb", "Sb", "Sb", "Ga", "Ga", "Ga", "Sb", "Sb", "Sb", "Al", "Al", "Al", "Sb", "Sb", "Sb", "Ga", "Ga", "Ga", "Sb", "Sb", "Sb", "Al", "Al", "Al", "Sb", "Sb", "Sb", "Ga", "Ga", "Ga", "Sb", "Sb", "Sb", "Al", "Al", "Al", "Sb", "Sb", "Sb", "Sc", "Ga", "Ga", "Sc", "Sb", "Sc", "Sc", "Sb", "Sb", "Ni", "Ni", "Sc", "Sc", "Sc", "Sc", "Ni", "Ni", "Ni", "Sc", "Sc", "Sc", "Sc", "Ni", "Ni", "Ni", "Ni", "Sc", "Sc", "Sc", "Sc", "Ni", "Ni", "Ni", "Ni"], "cartesian_positions_angstrom": [[-4.399, 6.639, -15.494], [1.653, 2.754, -15.245], [-6.522, 4.465, -15.562], [-3.904, 4.013, -15.029], [-1.737, 6.193, -15.052], [-0.419, 0.528, -15.116], [1.034, 5.669, -15.059], [-1.16, 3.396, -15.025], [2.07, 4.497, -12.918], [-4.616, 6.593, -12.81], [-6.674, 4.422, -12.953], [-2.197, 4.509, -12.549], [-4.207, 2.26, -12.345], [-0.125, 2.374, -12.377], [-2.274, 6.722, -10.856], [2.231, 3.043, -10.434], [-2.211, 1.215, -10.292], [-0.1, 6.551, -9.232], [0.027, 2.2, -9.225], [-4.326, 6.523, -9.209], [-4.351, 4.344, -7.668], [0.023, -0.005, -7.689], [-0.022, 4.369, -7.687], [-6.537, 4.358, -6.152], [2.179, 4.358, -6.152], [-2.179, 4.358, -6.152], [-2.179, 6.537, -4.608], [-6.537, 6.537, -4.608], [-2.179, 2.179, -4.608], [-4.358, 2.179, -3.064], [-4.358, 6.537, -3.064], [0.0, 2.179, -3.064], [-4.358, 4.358, -1.532], [0.0, 0.0, -1.532], [0.0, 4.358, -1.532], [-6.537, 4.358, 0.0], [2.179, 4.358, 0.0], [-2.179, 4.358, 0.0], [-2.179, 6.537, 1.544], [-6.537, 6.537, 1.544], [-2.179, 2.179, 1.544], [-4.358, 2.179, 3.088], [-4.358, 6.537, 3.088], [0.0, 2.179, 3.088], [-4.358, 4.358, 4.62], [0.0, 0.0, 4.62], [0.0, 4.358, 4.62], [-6.537, 4.358, 6.152], [2.179, 4.358, 6.152], [-2.179, 4.358, 6.152], [-2.251, 6.595, 7.604], [-6.568, 6.52, 7.774], [-2.213, 2.127, 7.698], [-4.325, 6.268, 9.214], [-0.082, 2.029, 9.409], [-4.444, 2.416, 9.254], [-2.119, 4.418, 9.621], [1.087, 4.437, 10.007], [3.411, 4.032, 10.72], [-3.836, 6.541, 12.187], [-6.48, 4.756, 12.448], [-0.055, 2.264, 12.58], [-4.639, 2.677, 12.199], [-2.053, 4.397, 12.449], [1.674, 5.124, 12.847], [2.63, 2.915, 12.868], [-3.131, 5.509, 14.84], [-0.496, 4.994, 14.884], [-3.9, 8.337, 14.903], [-2.657, 2.814, 14.915], [-5.947, 6.061, 15.061], [-5.532, 3.394, 14.807], [0.03, 2.264, 15.272], [2.208, 4.348, 15.219], [-2.243, 6.68, 17.032], [-1.084, 1.177, 17.304], [-4.355, 4.458, 17.093], [1.098, 3.361, 17.309], [-1.645, 3.959, 16.981], [-4.946, 7.254, 17.25], [0.557, 6.08, 17.004], [-7.118, 4.997, 17.197], [-3.804, 8.287, 19.598], [-2.737, 2.845, 19.26], [-6.024, 6.125, 19.542], [-0.584, 5.035, 19.237], [-3.279, 5.566, 19.417], [2.177, 4.463, 19.621], [-5.466, 3.365, 19.369], [-0.01, 2.292, 19.662]]}}], "notes_on_the_results": {"notes": ["in cell 2 the two interfaces together are rich in the semiconductor's anions, as the search could choose among a face's endings and add atoms; a real contact with fewer to draw on could have another barrier", "at electron barriers under 0.15 eV the Fermi level is inside r²SCAN's own conduction band, whose electrons may hold the barrier up", "in all of its cells the two crystals have mixed, so the interface isn't abrupt: the barrier there is that of the mixed layer found, and not of the contact's own crystal and face, and the interface energy includes the heat of that reaction, as far as this thin cell and short search let it go", "the search could add or remove atoms at the chemical potentials given, as if from a reservoir, and the interface energy includes what that gained; had the two crystals been their only source, with pure elements left over or the alloy's proportions shifted, the same cells would give 0.27 J/m², or less if those elements reacted in turn", "along (001) this ordered alloy is a stack of pure planes, and the search tried only three of each face's four endings, so which parent compound's layer meets the contact, and a surplus of up to a plane, may come from that limit or from only a slight preference"]}, "run_times": ["structure search with the learned potential PET-MAD, 2 runs (64 to 90 atoms): 484 to 644 s each on 16 vCPUs (AMD EPYC).", "r²SCAN relaxation in our DFT code, 2 runs (64 to 90 atoms): 66 to 67 s each on 16 vCPUs (AMD EPYC, Intel Xeon).", "r²SCAN single point in our DFT code (64 atoms): 155 s on 16 vCPUs (AMD EPYC).", "r²SCAN single point in our DFT code (90 atoms): 217 s on 16 vCPUs (Intel Xeon)."]}